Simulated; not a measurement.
{"formula": "NaLi3V4O12", "space_group": "C2", "property": "band gap", "method": {"name": "HSE06, without phonons or spin–orbit coupling, but for the values that name the coupling", "program": "dft"}, "notes": ["HSE06's band edges were sought on its k-mesh, at points where the ground state's bands lie at or near their edges, and where its own levels pointed to a narrower gap. So a place that symmetry doesn't fix is usually taken from those bands, and is only rough.", "Coordinates of k are in the reciprocal axes of the conventional cell."], "caution": "The crystal's structure or ground state is in some doubt; see the notes after the results.", "values": {"band_gap_eV": 4.65, "gap_type": "indirect", "valence_top_at": "Γ", "conduction_bottom_at": "near k = (0.77, 0.06, −0.23)", "least_direct_gap_eV": 4.73, "least_direct_gap_at": "near k = (0.18, 0.04, −0.38)", "band_gap_with_spin_orbit_eV": 4.65}, "structure": {"cell": {"a": 10.129, "b": 9.09, "c": 5.744, "beta": 110.8}, "sites": [["Na", "2a", 0, 0.0056, 0], ["Li", "2a", 0, 0.3833, 0], ["Li", "2b", 0, 0.1937, 0.5], ["Li", "2b", 0, 0.5157, 0.5], ["V", "4c", 0.2025, 0.6973, 0.9917], ["V", "4c", 0.209, 0.8834, 0.4978], ["O", "4c", 0.1156, 0.3831, 0.3962], ["O", "4c", 0.1236, 0.191, 0.8962], ["O", "4c", 0.1422, 0.8085, 0.7189], ["O", "4c", 0.1477, 0.0511, 0.4339], ["O", "4c", 0.1389, 0.7829, 0.2125], ["O", "4c", 0.1338, 0.5326, 0.9101]], "relaxed_in": "r²SCAN", "starting_structure": "a calculated one from the Materials Project"}, "ground_state": {"method": "r²SCAN", "program": "dft", "energy_above_hull_meV_per_atom": 9, "band_gap_eV": 3.42, "magnetic_order": "none"}, "notes_on_the_results": {"notes": ["Spin–orbit coupling doesn't change the gap in r²SCAN on this structure, and so is taken not to change HSE06's.", "The remaining notes are on the crystal's structure and ground state.", "The crystal's relaxation moved far from the starting structure.", "Started from a learned potential's guess instead, DFT relaxes the crystal into another form, with space group C2 and 12.86 Å³ per atom, which is 6 meV per atom lower, and which the energy above the hull doesn't count."], "on_the_method": {"known_error": "In our tests on 35 oxides of early transition metals to which it gave over 4 eV, HSE06's gap was always wider than the measured one, mostly an edge of absorption, by 1.0 eV on average."}}, "run_times": {"this_property": ["HSE06 single point with band energies (20 atoms, 24 k-points, bands at 6 k-points): 28 s on 16 vCPUs (Intel Xeon).", "r²SCAN+SOC single point with band energies (20 atoms, 36 k-points, with a search for the band edges over many further k-points): 21 s on 16 vCPUs (AMD EPYC).", "Together these used 13 vCPU-minutes.", "Of these, the runs added for a study of the band edges with spin–orbit coupling (methods run: r²SCAN+SOC) used 5.6 vCPU-minutes.", "A calculation may also rest on runs that weren't added for it."]}}